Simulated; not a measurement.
{"case": "Sn in place of Si at the interface of Ti₅Si₃(10-11) on Si(001)", "method": "The results below are calculated by density functional theory, and not measured. Each follows the name of its functional. The learned potential PET-MAD relaxed 273 starting structures. From its lowest, r²SCAN in our DFT code (PAW, 500 eV, Gaussian smearing of 0.1 eV) relaxed 24 to 0.02 eV/Å on a shifted 3×3 k-mesh, and gave the listed sites' values on 6×6. The slab has a dipole correction. Its two ends are held, at the distance that PET-MAD's relaxation or else the clean cell gave, unless r²SCAN's stress across it was over 0.3 GPa and so reset that. HSE06, also in our DFT code, ran on the whole cell at r²SCAN's structures. Its value is its difference from r²SCAN on 4×4, added to r²SCAN's. Taking that on 3×3 instead moves the energies and shifts that are given by up to 0.01 eV. For 4 of HSE06's sites our DFT code warned that a state with a gap or unpaired electrons might lie lower, which wasn't pursued. Band edges are the bulk crystal's in the same functional, placed in the cell by the potential at its atoms. For the lower density, only each region's lowest site, and any undistorted rival of a distorted one, were relaxed again by r²SCAN in a wider cell, with spin where they had it and values on 3×3. The meshes leave a change of under about 0.03 eV between the densities unresolved. A site has spin only where a moment is given. Nothing has spin–orbit coupling.", "check_against_measurements": "This method failed its check against measurements: r²SCAN missed 14 segregation and partition energies at silicides and germanides by 0.46 eV (root mean square), against 0.28 eV for guessing zero, though nearly all of those rest on one study each and about half weren't at equilibrium. Its shifts at the lowest site missed 22 measured changes in the effective barrier, mostly at unknown densities of dopant, by 0.26 eV, against 0.29 eV for guessing no change, and had the right sign for only 11 of the 15 that were 0.1 eV or more. No measurement tested the segregation energy from the semiconductor's interior, which site is lowest, the barriers themselves, or any value in HSE06 or at the lower density.", "numerical_checks": "In 24 cases at contacts, r²SCAN single points in VASP came within 0.08 eV of our DFT code's for one segregation energy each and any shift, and a finer k-mesh moved those by up to 0.04 eV. A longer search found no lower site for that energy but for a form of Se in Si that only a dense sheet can take. A slab thinner by a fifth moved four dopants' energies at one contact by up to 0.07 eV from the semiconductor's interior and 0.13 eV from the metal's.", "limits": "This is one ordered interface at 0 K, with one dopant atom in each cell. It has no steps, dislocations, vacancies, clusters or second phases, which can dominate a real sample, and nothing tests whether so much of the dopant would dissolve.", "interface": "Calculated figures here are r²SCAN's, unless another method is named. Ti₅Si₃ (Mn₅Si₃ type, space group P6_3/mcm, with a = 7.45 and c = 5.11 Å before straining) is laid with its (10-11) face on Si(001), and its [1 0 −1 −2] direction along the semiconductor's [1 1 0]. The semiconductor has r²SCAN's own lattice, and the contact is strained to fit it, by −6.4% along that direction and +3.4% across it. That leaves it under a mean compression of 4.1 GPa, which a relaxed film lacks. That stress raises a dopant's energy inside the contact by about 0.13 eV for each 5 Å³ that it adds, and does the opposite for one that shrinks the crystal. This orientation was picked because it fits a small cell, and needn't be the one in which a real film grows. The Si ends in a plane of 4 Si. The next plane has 2 Si and 2 Ti, and the one over it 1 Si. At the interface, 3 Si and 1 Ti lie off the contact's own sites, and are counted with it. The bonds from the semiconductor to the contact, up to 1.2 times the sum of the covalent radii, are 17 Si–Ti of 2.58 to 3.21 Å and 6 Si–Si of 2.39 to 2.49 Å. The slab has 29 Å of the semiconductor under 17 Å of the contact. The contact's far face is held on the strained crystal's sites, and is bare. The clean slab is calculated without spin, though r²SCAN would give the contact moments of up to 0.5 μB an atom. Hydrogen closes every bond of the semiconductor's far face. The learned potential PET-MAD searched over where each crystal ends and how the two lie, with single atoms of Ti and Si added or removed, and r²SCAN relaxed 10 of its lowest structures. The lowest of those was taken. Short anneals with that potential then found no lower arrangement of the same atoms. The search may have missed a lower structure, and kept only abrupt ones, so any mixing or further reaction of the two crystals is left out. The structure wasn't compared with a measured one.", "definitions": "The segregation energy is that of the cell with Sn on the lowest site found at the interface, less that with it on the lowest found in one side's interior, both in place of Si. It is negative where the dopant prefers the interface, which reaches from about 3.8 Å under the boundary to 3.6 Å over it. The boundary is the height at which Si, below, meets Ti₅Si₃. The energies in sites count from that lowest site at the interface. Every cell is neutral and has one dopant, so in an interior too the dopants form a sheet. Its carriers can pass to the other side, 1 to 2 nm away, so that reference isn't a bulk crystal's at a set Fermi level. The shift is the doped cell's barrier for electrons less the clean cell's, from the electrostatic potential at the deep atoms of each side, so that it includes any band bending in the first 1 to 2 nm. The barrier for holes changes by as much the other way. A barrier lies between the Fermi level and a band edge of bulk Si, and is negative where the Fermi level is in that band. Sn was also tried in place of Ti or as an interstitial, with DFT only where the potential put that near the lowest. Sites that replace different atoms are compared at the chemical potentials that the crystals Si and Ti₅Si₃ set.", "warnings": ["Some of these results are doubtful; see the notes after them."], "dopant_density_in_1e14_per_cm2": 1.69, "segregation_energy_eV": {"from the interior of Si": {"r2SCAN": -0.42, "HSE06": -0.42}, "from the interior of Ti₅Si₃": {"r2SCAN": -1.38, "HSE06": -1.46}}, "electron_barrier_shift_eV": {"r2SCAN": -0.01, "HSE06": -0.03}, "lowest_site_at_the_interface": {"relaxed_in": "r2SCAN", "place": "the third atomic layer of Si", "sort": "in place of Si", "height_over_the_boundary_A": -3.0, "neighbours": "4 Si at 2.58 to 2.65 Å and 1 Ti at 3.12 Å", "replaces_atom": 79}, "partition_energy_eV": {"inside Ti₅Si₃ less inside Si": {"r2SCAN": 0.97, "HSE06": 1.04}}, "barriers_eV": {"r2SCAN": {"clean": {"for electrons": 0.11, "for holes": 0.67}, "doped": {"for electrons": 0.1, "for holes": 0.68}}, "HSE06": {"clean": {"for electrons": 0.19, "for holes": 0.96}, "doped": {"for electrons": 0.16, "for holes": 0.99}}}, "at_a_lower_density_in_r2SCAN": {"dopant_density_in_1e14_per_cm2": 0.56, "segregation_energy_eV": {"from the interior of Si": -0.37, "from the interior of Ti₅Si₃": -1.37}, "electron_barrier_shift_eV": -0.01, "neighbours_at_the_interface": "4 Si at 2.56 to 2.64 Å and 1 Ti at 3.13 Å"}, "over_all_sorts_of_site_in_r2SCAN": {"lowest_sort": {"at the interface": "in place of Si", "inside Si": "in place of Si", "inside Ti₅Si₃": "in place of Ti"}, "segregation_energy_eV": {"from the interior of Si": -0.42, "from the interior of Ti₅Si₃": -0.67}, "electron_barrier_shift_eV": -0.01}, "sites": [{"relaxed_in": "r2SCAN", "place": "the interior of Si", "sort": "in place of Si", "height_over_the_boundary_A": -15.4, "neighbours": "4 Si at 2.52 to 2.54 Å", "replaces_atom": 43, "counts_as_the_interface": false, "energy_eV": {"r2SCAN": 0.42, "HSE06": 0.42}}, {"relaxed_in": "r2SCAN", "place": "the seventh atomic layer of Si", "sort": "in place of Si", "height_over_the_boundary_A": -8.6, "neighbours": "4 Si at 2.53 to 2.54 Å", "replaces_atom": 48, "counts_as_the_interface": false, "energy_eV": {"r2SCAN": 0.39}}, {"relaxed_in": "r2SCAN", "place": "the third atomic layer of Si", "sort": "in place of Si", "height_over_the_boundary_A": -3.0, "neighbours": "4 Si at 2.58 to 2.65 Å and 1 Ti at 3.12 Å", "replaces_atom": 79, "counts_as_the_interface": true, "energy_eV": {"r2SCAN": 0.0, "HSE06": 0.0}, "electron_barrier_shift_eV": {"r2SCAN": -0.01, "HSE06": -0.03}}, {"relaxed_in": "r2SCAN", "place": "the second atomic layer of Si", "sort": "in place of Si", "height_over_the_boundary_A": -1.8, "neighbours": "4 Si at 2.52 to 2.73 Å and 2 Ti at 2.94 to 2.96 Å", "replaces_atom": 96, "counts_as_the_interface": true, "energy_eV": {"r2SCAN": 0.27}, "electron_barrier_shift_eV": {"r2SCAN": -0.02}}, {"relaxed_in": "r2SCAN", "place": "the second atomic layer of Si", "sort": "in place of Si", "height_over_the_boundary_A": -1.8, "neighbours": "4 Si at 2.53 to 2.62 Å", "replaces_atom": 80, "counts_as_the_interface": true, "energy_eV": {"r2SCAN": 0.22}, "electron_barrier_shift_eV": {"r2SCAN": 0.03}}, {"relaxed_in": "r2SCAN", "place": "the first atomic layer of Si", "sort": "in place of Si", "height_over_the_boundary_A": -0.3, "neighbours": "4 Si at 2.62 to 3.18 Å and 4 Ti at 2.90 to 3.25 Å", "replaces_atom": 91, "counts_as_the_interface": true, "energy_eV": {"r2SCAN": 0.12, "HSE06": 0.11}, "electron_barrier_shift_eV": {"r2SCAN": 0.06, "HSE06": 0.07}}, {"relaxed_in": "r2SCAN", "place": "the interior of Ti₅Si₃", "sort": "in place of Si", "height_over_the_boundary_A": 7.3, "neighbours": "9 Ti at 2.61 to 2.91 Å", "replaces_atom": 134, "counts_as_the_interface": false, "energy_eV": {"r2SCAN": 1.44}}, {"relaxed_in": "r2SCAN", "place": "the interior of Ti₅Si₃", "sort": "in place of Ti", "height_over_the_boundary_A": 8.0, "neighbours": "5 Si at 2.70 to 3.09 Å and 10 Ti at 2.93 to 3.49 Å", "replaces_atom": 128, "counts_as_the_interface": false, "energy_eV": {"r2SCAN": 0.69}}, {"relaxed_in": "r2SCAN", "place": "the interior of Ti₅Si₃", "sort": "in place of Si", "height_over_the_boundary_A": 9.3, "neighbours": "9 Ti at 2.62 to 2.92 Å", "replaces_atom": 130, "counts_as_the_interface": false, "energy_eV": {"r2SCAN": 1.38, "HSE06": 1.46}}, {"relaxed_in": "r2SCAN", "place": "the interior of Ti₅Si₃", "sort": "in place of Ti", "height_over_the_boundary_A": 10.0, "neighbours": "5 Si at 2.71 to 3.13 Å and 9 Ti at 2.92 to 3.38 Å", "replaces_atom": 135, "counts_as_the_interface": false, "energy_eV": {"r2SCAN": 0.67}}], "change_in_an_electrons_potential_energy": {"about": "In r²SCAN, with the dopant on that lowest site: the median over the other atoms in slices of 4 Å, against the deep atoms of Si.", "height_over_the_boundary_A": [-29, -26, -22, -18, -14, -10, -6, -2, 2, 6, 10, 14, 17], "eV": [0.0, 0.0, 0.0, 0.0, 0.0, 0.0, -0.01, -0.01, 0.02, 0.01, 0.01, 0.01, 0.01]}, "structures": {"about": "Cartesian positions in Å, both relaxed in r²SCAN. The doped one has the lowest site at the interface, and began from PET-MAD's relaxed structure. Atoms count from 1.", "cell": [[-7.6993, 0.0, 0.0], [-3.8496, -7.6993, 0.0], [0.0, 0.0, 60.6858]], "boundary_z": 36.78, "held_atoms": [1, 2, 9, 10, 17, 18, 25, 26, 33, 34, 35, 36, 37, 38, 39, 40, 152, 154, 155, 156, 158, 159, 161, 163, 165, 166], "clean": ["Si -7.370 -7.690 7.873", "Si -7.718 -5.765 9.159", "Si -1.939 -1.915 10.518", "Si -5.753 -7.689 11.878", "Si -7.678 -3.839 13.238", "Si -7.681 -1.914 14.599", "Si -5.756 -5.763 15.960", "Si -5.756 -3.838 17.322", "Si -11.220 -7.690 7.873", "Si -3.869 -5.765 9.159", "Si -5.789 -1.915 10.518", "Si -9.603 -7.689 11.878", "Si -3.828 -3.839 13.238", "Si -3.831 -1.914 14.599", "Si -9.606 -5.763 15.961", "Si -9.606 -3.838 17.322", "Si -3.521 -3.840 7.874", "Si -3.868 -1.915 9.159", "Si -9.639 -5.764 10.518", "Si -9.603 -3.839 11.878", "Si -7.678 -7.688 13.239", "Si -7.681 -5.763 14.599", "Si -1.906 -1.913 15.960", "Si -5.756 -7.688 17.321", "Si -7.371 -3.841 7.873", "Si -7.718 -1.916 9.159", "Si -5.789 -5.764 10.518", "Si -5.753 -3.839 11.878", "Si -11.527 -7.688 13.239", "Si -3.831 -5.763 14.599", "Si -5.756 -1.914 15.960", "Si -9.606 -7.688 17.321", "H -5.897 -7.689 7.670", "H -7.937 -7.690 6.500", "H -9.746 -7.690 7.671", "H -4.087 -7.690 6.500", "H -4.086 -3.840 6.500", "H -2.047 -3.840 7.672", "H -7.940 -3.840 6.501", "H -5.898 -3.841 7.667", "Si -11.531 -7.687 18.682", "Si -3.832 -5.763 20.044", "Si -5.756 -1.911 21.406", "Si -9.607 -7.686 22.770", "Si -3.833 -3.837 24.127", "Si -3.832 -1.915 25.490", "Si -9.604 -5.758 26.847", "Si -9.605 -3.844 28.222", "Si -3.832 0.004 29.569", "Si -7.681 -7.687 18.682", "Si -7.682 -5.763 20.044", "Si -1.907 -1.912 21.405", "Si -5.757 -7.686 22.766", "Si -7.681 -3.836 24.124", "Si -7.684 -1.913 25.487", "Si -5.759 -5.756 26.855", "Si -5.761 -3.826 28.216", "Si -11.532 -7.679 29.554", "Si -7.681 -3.837 18.683", "Si -7.681 -1.912 20.044", "Si -5.757 -5.762 21.404", "Si -5.757 -3.837 22.764", "Si -11.534 -7.685 24.130", "Si -3.834 -5.759 25.492", "Si -5.760 -1.909 26.847", "Si -9.603 -7.681 28.204", "Si -3.837 -3.831 29.579", "Si -3.831 -3.837 18.683", "Si -3.832 -1.912 20.044", "Si -9.606 -5.763 21.406", "Si -9.607 -3.837 22.765", "Si -7.680 -7.686 24.131", "Si -7.680 -5.757 25.487", "Si -1.907 -1.920 26.852", "Si -5.761 -7.692 28.203", "Si -7.680 -3.838 29.588", "Si -7.665 -5.782 30.936", "Si -1.887 -1.881 32.311", "Si -5.769 -7.688 33.749", "Si -7.726 -3.942 35.062", "Si -5.734 -5.123 37.230", "Si -3.861 -5.765 30.925", "Si -5.767 -1.954 32.287", "Si -9.619 -7.684 33.563", "Si -3.773 -3.798 34.903", "Si -3.862 -1.908 36.315", "Si -3.823 -1.909 30.950", "Si -9.620 -5.745 32.238", "Si -9.561 -3.831 33.591", "Si -7.807 -7.612 35.041", "Si -7.991 -5.769 36.622", "Si -1.600 -2.732 38.166", "Si -7.683 -1.887 30.923", "Si -5.757 -5.772 32.342", "Si -5.783 -3.856 33.695", "Si -11.439 -7.677 35.043", "Si -3.586 -5.655 36.329", "Si -5.710 -2.749 37.580", "Ti -5.923 -0.002 37.319", "Ti -9.838 -5.204 38.620", "Si -4.280 -6.632 38.507", "Ti -6.950 -1.699 39.650", "Ti -6.977 -6.441 39.065", "Ti -3.228 -0.216 41.401", "Ti -7.066 -3.207 42.007", "Ti -2.264 -3.077 40.800", "Ti -5.111 -4.234 39.651", "Ti -6.117 -0.516 42.637", "Ti -3.976 -6.638 40.978", "Ti -8.840 -5.607 41.675", "Ti -3.879 -1.599 38.871", "Si -0.881 -1.214 42.049", "Si -7.761 -4.123 39.729", "Si -4.737 -2.297 41.264", "Si -1.609 -0.748 39.568", "Si -6.208 -5.552 41.608", "Si -9.262 -7.418 39.976", "Ti -3.197 -1.780 43.369", "Ti -4.127 -4.504 42.767", "Si -9.357 -3.813 43.352", "Ti -1.945 -0.217 36.853", "Si -7.708 -2.027 36.468", "Ti -7.048 -4.778 44.050", "Ti -3.245 -3.266 45.381", "Ti -7.099 -6.269 46.092", "Ti -10.037 -6.040 44.738", "Ti -5.265 -7.104 43.707", "Ti -7.967 -1.995 44.687", "Ti -5.052 -0.915 45.738", "Si -8.615 -4.232 46.104", "Si -7.943 -7.121 43.739", "Si -4.775 -5.297 45.359", "Si -2.352 -0.915 45.738", "Si -5.540 -2.733 44.109", "Ti -6.177 -3.502 46.712", "Ti -3.204 -0.066 48.112", "Ti -3.201 -4.760 47.406", "Ti -3.249 -6.252 49.436", "Ti -3.257 -1.567 50.138", "Ti -6.177 -1.327 48.790", "Ti -1.412 -2.411 47.751", "Ti -6.168 -6.483 50.765", "Ti -7.968 -5.000 48.722", "Ti -5.061 -3.911 49.795", "Ti -4.130 -7.517 46.783", "Si -8.611 -7.218 50.159", "Si -4.097 -2.416 47.760", "Si -0.926 -0.597 49.405", "Si -9.385 -6.795 47.373", "Si -2.343 -3.908 49.772", "Si -5.530 -5.725 48.144", "Ti -3.197 -3.067 52.125", "Ti -7.042 -0.075 51.419", "Ti -7.083 -1.555 53.446", "Ti -3.233 -4.564 54.147", "Ti -6.163 -4.317 52.818", "Ti -9.083 -5.424 51.832", "Ti -4.117 -0.304 52.753", "Ti -5.032 -6.909 53.796", "Ti -7.941 -2.830 50.830", "Si -4.757 -2.530 54.186", "Si -4.082 -5.433 51.849", "Si -8.607 -3.589 53.407", "Si -5.518 -2.109 51.457", "Si -10.039 -6.909 53.796", "Si -1.673 -1.033 52.164"], "doped": ["Si -7.370 -7.690 7.708", "Si -7.718 -5.765 8.993", "Si -1.940 -1.913 10.354", "Si -5.756 -7.687 11.714", "Si -7.682 -3.835 13.076", "Si -7.687 -1.909 14.437", "Si -5.763 -5.757 15.800", "Si -5.765 -3.831 17.161", "Si -11.220 -7.690 7.708", "Si -3.869 -5.765 8.993", "Si -5.790 -1.913 10.353", "Si -9.606 -7.686 11.714", "Si -3.832 -3.835 13.076", "Si -3.837 -1.909 14.437", "Si -9.613 -5.757 15.800", "Si -9.615 -3.831 17.161", "Si -3.521 -3.840 7.708", "Si -3.868 -1.915 8.993", "Si -9.640 -5.762 10.353", "Si -9.606 -3.837 11.714", "Si -7.682 -7.684 13.076", "Si -7.687 -5.759 14.438", "Si -1.913 -1.907 15.800", "Si -5.765 -7.681 17.162", "Si -7.371 -3.841 7.707", "Si -7.718 -1.916 8.993", "Si -5.790 -5.762 10.354", "Si -5.756 -3.837 11.714", "Si -11.532 -7.684 13.076", "Si -3.837 -5.759 14.438", "Si -5.763 -1.907 15.800", "Si -9.615 -7.681 17.162", "H -5.897 -7.689 7.504", "H -7.937 -7.690 6.335", "H -9.746 -7.690 7.505", "H -4.087 -7.690 6.334", "H -4.086 -3.840 6.335", "H -2.047 -3.840 7.507", "H -7.940 -3.840 6.335", "H -5.898 -3.841 7.502", "Si -11.541 -7.679 18.525", "Si -3.844 -5.753 19.886", "Si -5.770 -1.903 21.248", "Si -9.622 -7.675 22.608", "Si -3.849 -3.825 23.977", "Si -3.853 -1.896 25.335", "Si -9.623 -5.747 26.700", "Si -9.628 -3.817 28.055", "Si -3.850 0.022 29.442", "Si -7.691 -7.679 18.525", "Si -7.694 -5.752 19.886", "Si -1.920 -1.902 21.249", "Si -5.773 -7.675 22.609", "Si -7.697 -3.823 23.975", "Si -7.700 -1.894 25.333", "Si -5.779 -5.753 26.697", "Si -5.784 -3.821 28.046", "Si -11.557 -7.661 29.427", "Si -7.691 -3.829 18.523", "Si -7.694 -1.905 19.887", "Si -5.770 -5.750 21.248", "Si -5.772 -3.826 22.612", "Si -11.548 -7.672 23.970", "Si -3.850 -5.751 25.338", "Si -5.779 -1.889 26.699", "Si -9.624 -7.665 28.072", "Si -3.863 -3.814 29.405", "Si -3.841 -3.829 18.524", "Si -3.844 -1.904 19.886", "Si -9.620 -5.750 21.249", "Si -9.623 -3.826 22.614", "Si -7.699 -7.673 23.970", "Si -7.701 -5.750 25.334", "Si -1.927 -1.895 26.694", "Si -5.781 -7.676 28.065", "Si -7.702 -3.817 29.414", "Si -7.702 -5.738 30.784", "Si -1.916 -1.983 32.117", "Sn -5.808 -7.669 33.727", "Si -7.744 -3.914 34.988", "Si -5.733 -5.136 37.204", "Si -3.872 -5.725 30.776", "Si -5.791 -1.929 32.176", "Si -9.650 -7.655 33.428", "Si -3.789 -3.779 34.839", "Si -3.873 -1.906 36.290", "Si -3.865 -1.914 30.799", "Si -9.643 -5.725 32.115", "Si -9.584 -3.844 33.504", "Si -8.050 -7.577 35.134", "Si -8.049 -5.665 36.643", "Si -1.552 -2.724 38.172", "Si -7.691 -1.891 30.778", "Si -5.785 -5.630 32.154", "Si -5.798 -3.804 33.611", "Si -11.275 -7.644 35.114", "Si -3.535 -5.589 36.343", "Si -5.702 -2.762 37.580", "Ti -5.873 0.004 37.313", "Ti -9.837 -5.187 38.636", "Si -4.263 -6.633 38.489", "Ti -6.938 -1.710 39.665", "Ti -6.970 -6.445 39.042", "Ti -3.217 -0.221 41.391", "Ti -7.053 -3.212 42.008", "Ti -2.249 -3.081 40.792", "Ti -5.095 -4.243 39.641", "Ti -6.104 -0.520 42.625", "Ti -3.972 -6.646 40.967", "Ti -8.828 -5.613 41.670", "Ti -3.858 -1.618 38.858", "Si -0.868 -1.218 42.042", "Si -7.739 -4.132 39.735", "Si -4.723 -2.305 41.255", "Si -1.593 -0.747 39.558", "Si -6.200 -5.556 41.598", "Si -9.250 -7.426 39.967", "Ti -3.186 -1.785 43.361", "Ti -4.118 -4.509 42.760", "Si -9.347 -3.818 43.349", "Ti -1.915 -0.255 36.837", "Si -7.675 -2.027 36.448", "Ti -7.037 -4.782 44.047", "Ti -3.237 -3.269 45.377", "Ti -7.092 -6.272 46.088", "Ti -10.027 -6.044 44.734", "Ti -5.256 -7.107 43.701", "Ti -7.957 -1.998 44.683", "Ti -5.044 -0.918 45.735", "Si -8.608 -4.235 46.100", "Si -7.933 -7.127 43.732", "Si -4.766 -5.301 45.354", "Si -2.345 -0.918 45.733", "Si -5.529 -2.737 44.106", "Ti -6.170 -3.506 46.708", "Ti -3.199 -0.068 48.110", "Ti -3.195 -4.763 47.403", "Ti -3.245 -6.254 49.434", "Ti -3.254 -1.569 50.136", "Ti -6.173 -1.329 48.788", "Ti -1.406 -2.414 47.748", "Ti -6.165 -6.484 50.763", "Ti -7.964 -5.002 48.720", "Ti -5.058 -3.912 49.793", "Ti -4.124 -7.519 46.781", "Si -8.608 -7.220 50.158", "Si -4.092 -2.419 47.757", "Si -0.922 -0.598 49.402", "Si -9.379 -6.798 47.370", "Si -2.340 -3.909 49.771", "Si -5.525 -5.728 48.142", "Ti -3.197 -3.067 52.125", "Ti -7.041 -0.076 51.418", "Ti -7.083 -1.555 53.446", "Ti -3.233 -4.564 54.147", "Ti -6.163 -4.317 52.818", "Ti -9.081 -5.425 51.831", "Ti -4.117 -0.304 52.753", "Ti -5.032 -6.909 53.796", "Ti -7.940 -2.830 50.830", "Si -4.757 -2.530 54.186", "Si -4.081 -5.434 51.848", "Si -8.607 -3.589 53.407", "Si -5.516 -2.109 51.455", "Si -10.039 -6.909 53.796", "Si -1.673 -1.033 52.164"]}, "notes_on_the_results": {"warnings": ["In r²SCAN the fit leaves Ti₅Si₃ under a mean pressure of 4.1 GPa, which can move a misfitting dopant's energy there by tenths of an eV from a relaxed film's.", "Inside Ti₅Si₃, r²SCAN puts Sn 0.72 eV lower in place of Ti, so the main value from there isn't counted from its lowest site."]}, "run_times": ["r²SCAN relaxation in our DFT code, 25 runs (166 atoms): 268 to 480 s each on 16 vCPUs (AMD EPYC, Intel Xeon).", "search of the dopant's sites with the learned potential PET-MAD (166 atoms): 528 s on 16 vCPUs (Intel Xeon).", "r²SCAN single point in our DFT code, 26 runs (2 to 166 atoms): 3 to 798 s each on 16 vCPUs (AMD EPYC).", "HSE06 single point in our DFT code, 5 runs (166 atoms): 496 to 741 s each on 60 vCPUs (AMD EPYC, Intel Xeon).", "HSE06 single point in our DFT code, 5 runs (166 atoms): 439 to 477 s each on 32 vCPUs (AMD EPYC).", "r²SCAN relaxation in our DFT code, 4 runs (498 atoms): 724 to 990 s each on 32 vCPUs (AMD EPYC).", "r²SCAN single point in our DFT code, 4 runs (498 atoms): 555 to 1,014 s each on 60 vCPUs (Intel Xeon).", "r²SCAN band edges of a bulk crystal in our DFT code, 2 runs (2 atoms): 5 s each on 16 vCPUs (AMD EPYC).", "HSE06 band edges of a bulk crystal in our DFT code (2 atoms): 7 s on 16 vCPUs (AMD EPYC)."]}